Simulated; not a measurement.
{"formula": "Sr3Ca2", "space_group": "P2_1/m", "property": "orbital make-up of the electronic states", "method": {"name": "r²SCAN, with Löwdin's projections of the states", "program": "our DFT code", "known_error": "In our tests on 61 crystals, our DFT code and VASP agreed within 0.05 eV on a centre and 1 point on a share nine times in ten, but another choice of orbitals often changes a share by 10 to 60% of itself, and typically moves a centre by 0.1 eV, or by 0.3 for an early metal's d and 0.7 for a metal's p."}, "notes": ["Our DFT code projects the states on free atoms' orbitals, made orthogonal by Löwdin's method, and our own script averages over energy, so counts and shares are approximate."], "caution": "Some of these results are doubtful; see the notes after them.", "structure": {"cell": {"a": 10.285, "b": 4.051, "c": 13.317, "beta": 111.43}, "sites": [["Sr", "2e", 0.027, 0.25, 0.2638], ["Sr", "2e", 0.1959, 0.25, 0.0314], ["Sr", "2e", 0.5754, 0.25, 0.6611], ["Ca", "2e", 0.604, 0.25, 0.1411], ["Ca", "2e", 0.8084, 0.25, 0.4534]], "relaxed_in": "r²SCAN", "starting_structure": "a calculated one from the Alexandria database"}, "values": {"shares_at_the_fermi_level_percent": null}, "ground_state": {"method": "r²SCAN", "program": "our DFT code", "energy_above_hull_meV_per_atom": 53, "magnetic_order": "ferromagnetic", "kind_of_order_is_decided_in_this_method": false}, "notes_on_the_results": {"notes": ["This analysis names no shell of its elements.", "A run for this analysis departs from the ground state's: a moment differs by 0.30 μB. So one of the two isn't converged, or they are in different states. For that reason its figures, which follow, don't count as the crystal's values. States at the Fermi level, per eV and per atom of each element: Sr 4d 0.805 and Ca 3d 0.492. So the states there are 55% Sr 4d, 22% Ca 3d and 23% in other orbitals. The d shells of Sr and Ca are wide enough to take in part of their neighbours' states, so their shares can be too high. All the states, of both spins, per eV and atom: 0.884 at the Fermi level. Below it they average 1.106 over 0.3 eV and 0.836 over 1.5 eV, and above it 1.476 and 1.638. Within 1.5 eV of the Fermi level, and averaged over about 0.1 eV, that density is highest (1.90) at +0.85 eV. It is lowest (0.58) at the lower end of that range.", "The remaining notes are on the crystal's structure and ground state.", "Another structure of this formula, one from Alexandria in space group R-3m, lies 24 meV per atom below the crystal.", "The magnetic order is undecided, since a rougher run with opposed spins, which are slight within the atomic spheres, ended near or below parallel spins and wasn't followed up. DFT often gives a metal weak moments that the real one lacks, so this one's may not be real."]}, "run_times": {"this_property": ["Our DFT code, r²SCAN single point with density of states, 4 runs (10 atoms, 672-point k-mesh for the density of states, spin-polarised): from 2.7 min to 11 min (both of those: 108 k-points) on 16 vCPUs, summing to 33 min."]}}